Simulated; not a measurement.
{"formula": "C16H4F10N4", "space_group": "P-1", "property": "effective masses", "method": {"name": "r²SCAN+rVV10 without spin–orbit coupling or phonons, as the bare bands' conductivity masses, averaged over each edge's carriers at 300 K", "program": "The DFT code and BoltzTraP2 26.3.1", "known_error": "We have no test on crystals of molecules or on bands as narrow as its electrons', whose masses depend strongly on the functional, and whose real carriers often hop as small polarons."}, "notes": ["A carrier's mass is the harmonic mean over directions.", "The distance to the next band is the least at one k-point, among the states within 0.1 eV of the edge.", "Values are capped at 50 mₑ. A heavier mass is only rough, and the interpolation's noise can make it far too light.", "Coordinates of k are in the reciprocal axes of the conventional cell.", "The remaining notes are on the crystal's structure and ground state.", "In a crystal of molecules, the gap in r²SCAN+rVV10 was typically 35 to 45% narrower than by G₀W₀ in our tests."], "caution": "Some of these results are doubtful; see the notes after them.", "structure": {"cell": {"a": 4.786, "b": 7.011, "c": 10.519, "alpha": 86.58, "beta": 83.93, "gamma": 89.34}, "sites": [["C", "2i", 0.0308, 0.3823, 0.2893], ["C", "2i", 0.1518, 0.2062, 0.0838], ["C", "2i", 0.2489, 0.7018, 0.5291], ["C", "2i", 0.2618, 0.3246, 0.1876], ["C", "2i", 0.2956, 0.3972, 0.6483], ["C", "2i", 0.342, 0.8303, 0.4223], ["C", "2i", 0.3873, 0.5245, 0.5438], ["C", "2i", 0.4372, 0.2174, 0.6628], ["H", "2i", 0.231, 0.9652, 0.411], ["H", "2i", 0.3653, 0.1223, 0.7442], ["N", "2i", 0.0347, 0.7481, 0.6152], ["N", "2i", 0.0818, 0.4466, 0.7332], ["F", "2i", 0.062, 0.7044, 0.9654], ["F", "2i", 0.0645, 0.035, 0.1356], ["F", "2i", 0.3564, 0.1792, 0.9904], ["F", "2i", 0.3908, 0.4793, 0.1283], ["F", "2i", 0.4591, 0.2141, 0.2417]], "relaxed_in": "r²SCAN+rVV10", "starting_structure": "a measured one from the Crystallography Open Database"}, "values": {"electron_mass_mₑ": 3.8, "electron_masses_by_direction_mₑ": {"at 6° from b": 1.7, "at 5° from a": 4.7, "normal to the ab plane": "over 50"}, "electron_density_of_states_mass_mₑ": 4.6, "effective_density_of_conduction_states_at_300_K_per_cm3": 2.5e+20, "conduction_bottom_at": "zone-boundary point k = (0, 0.5, 0.5)", "distance_to_the_next_conduction_band_eV": 1.18, "hole_mass_mₑ": 2.8, "hole_masses_by_direction_mₑ": {"along [1−10]": 0.95, "at 22° from [110]": "over 50", "normal to the ab plane": "over 50"}, "hole_density_of_states_mass_mₑ": 9.3, "effective_density_of_valence_states_at_300_K_per_cm3": 7.1e+20, "valence_top_at": "near k = (−0.38, 0.14, 0.15)", "distance_to_the_next_valence_band_eV": 0.36}, "ground_state": {"method": "r²SCAN+rVV10", "program": "dft", "energy_above_hull_meV_per_atom": 212, "magnetic_order": "none"}, "notes_on_the_results": {"notes": ["Electrons, whose edge lies at the zone-boundary point k = (0, 0.5, 0.5): 1.74 mₑ at 6° from b, 4.72 at 5° from a and 720 normal to the ab plane, with a harmonic mean of 3.80. Their density-of-states mass, with all bands and valleys, is 4.57 mₑ. At the edge's own wavevector, the next band lies 1.42 eV higher. Among the states within 0.1 eV of the edge, that vertical distance falls to about 1.18 eV.", "Holes, whose edge lies at a point near k = (−0.38, 0.14, 0.15): 0.95 mₑ along [1−10], 70 at 22° from [110] and 2300 normal to the ab plane, with a harmonic mean of 2.81. Their density-of-states mass, with all bands and valleys, is 9.30 mₑ. At the edge's own wavevector, the next band lies 0.47 eV lower. Among the states within 0.1 eV of the edge, that vertical distance falls to about 0.36 eV.", "HSE06 puts the valence top at zone-boundary point k = (0.5, 0.5, 0), so the holes' masses may differ from these."]}, "run_times": {"this_property": ["r²SCAN+rVV10 single point with band energies, 6 runs (34 atoms, 30 k-points): from 13 s (bands at 1 k-point) to 91 s (bands at 320 k-points) on 16 vCPUs (AMD EPYC), summing to 3.1 min.", "BoltzTraP2, band interpolation and Boltzmann transport (34 atoms, 3 bands, 607 irreducible k-points): 8 s on 4 vCPUs (AMD EPYC).", "Together these used 50 vCPU-minutes."]}}